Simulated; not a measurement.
{"formula": "Ag2SnTe2Se", "space_group": "Cmc2_1", "property": "point defect", "of": {"defect": "N on Te's site"}, "method": {"name": "HSE06 supercell at one k-point, with the atoms held where r²SCAN+rVV10 left them after a search in PBEsol, and corrected for its size", "program": "VASP 6.6.1, with our DFT code for the band gap and the permittivities, and pydefect 0.10.1 for the correction"}, "notes": ["Charges from +1 to −1 were calculated, in a supercell of 48 atoms whose images lie 10.5 Å apart. There, at one mean-value k-point, away from Γ, VASP relaxed eight defect structures with PBEsol, and then, with r²SCAN+rVV10, the best at each charge that the defect held. A relaxation stops, often at its first step in the second functional, once it is predicted to gain under 4 meV more in the first or 8 meV in the second, and that gain is counted. One that runs out of steps may have up to 50 meV left. The size correction (after Kumagai and Oba) uses a static permittivity of 12.0 to 14.3 by axis, from our DFT code's perturbation theory with r²SCAN. That functional gives this crystal a direct gap of only 0.20 eV, so the permittivity is a rough one, from a coarse k-mesh that avoids the points of high symmetry.", "Only the nearest neighbours are listed, so longer bonds may be left out.", "A shallow level's depth isn't the hybrid's own, since the model takes its mass and permittivity from the study in r²SCAN.", "The remaining notes are on the crystal's structure and ground state.", "The ground state's two gaps alone don't show whether spin–orbit coupling has inverted the bands.", "r²SCAN+rVV10 puts Cu's and Ag's filled d levels too high, so such a compound's gap is typically 0.6 to 1.1 eV too narrow, and can close."], "structure": {"cell": {"a": 13.449, "b": 7.629, "c": 7.246}, "sites": [["Ag", "8b", 0.1559, 0.1683, 0], ["Sn", "4a", 0, 0.3402, 0.494], ["Te", "8b", 0.1681, 0.1746, 0.379], ["Se", "4a", 0, 0.3385, 0.8631]], "relaxed_in": "r²SCAN+rVV10", "starting_structure": "a calculated one from the Alexandria database"}, "values": {"host_band_gap_eV": 0.54, "stable_charges": [0, -1], "transition_levels": [{"charges": "0/-1", "above_valence_band_eV": 0.08, "below_conduction_band_eV": 0.45, "kind": "shallow acceptor"}]}, "ground_state": {"method": "r²SCAN+rVV10", "program": "our DFT code", "energy_above_hull_meV_per_atom": 58, "magnetic_order": "none"}, "notes_on_the_results": {"notes": ["VASP then ran HSE06 on three of the defect's structures and on the perfect cell, with the atoms held. Those are the states that were stable in r²SCAN or might become so, and the hybrid hasn't tested any other charge. The valence-band top is the perfect cell's highest level, moved by r²SCAN's step from its k-point to the true top, and the gap of 0.5 eV is HSE06's by our DFT code. These values leave out spin–orbit coupling, which narrows the ground state's gap by 0.09 eV.", "As the Fermi level rises through the gap, the defect's charge goes from 0 to −1. (0/−1) is shallow: no deeper state of its hole was found, and a hydrogen-like model with a calculated band mass of 1 free-electron masses binds it by roughly 0.082 eV. No positive state was found to be stable in the gap.", "Counting from the valence-band top, the study from r²SCAN+rVV10's energies, in the same gap, has (0/−1) shallow, about 0.082 eV from the valence-band top by a hydrogen-like model.", "At a charge of −1, it has 1 Sn at 1.99 Å and 3 Ag at 2.16 to 2.20 Å, where Te had 1 Sn at 2.72 Å and 3 Ag at 2.75 to 2.79 Å, and lies 0.4 Å off the site, and one Ag atom has moved 1.0 Å towards the defect's site."], "on_the_method": {"known_error": "Only two deep acceptors' levels were checked, which were 0.06 and 0.13 eV deeper than measured."}}, "run_times": {"this_property": ["Our DFT code, r²SCAN single point, 2 runs (12 atoms): 32 s (36 k-points) and 43 s (5×5×5 k-mesh) on 4 vCPUs (Intel Xeon).", "Our DFT code, r²SCAN single point with band energies, 2 runs (12 atoms, 72 k-points): 37 s (bands at 11 k-points) and 3.5 min (bands at 76 k-points) on 4 vCPUs.", "Our DFT code, HSE06 single point with band energies, 2 runs (12 atoms, 48 k-points): 4.6 min (bands at 2 k-points) and 5.1 min (bands at 4 k-points) on 16 vCPUs (AMD EPYC).", "Our DFT code, HSE06 single point (12 atoms, 48 k-points): 3.4 min on 16 vCPUs (AMD EPYC).", "Our DFT code, r²SCAN single point with band energies (12 atoms, 64 k-points, bands at 4 k-points): 21 s on 4 vCPUs (AMD EPYC).", "Our DFT code, r²SCAN DFPT permittivity and Born charges with their ground state (12 atoms, 3×3×3 k-mesh): 3.4 min on 16 vCPUs (AMD EPYC).", "Our DFT code, r²SCAN DFPT Γ-point phonons with their ground state (12 atoms, 3×3×3 k-mesh): 40 min on 16 vCPUs (AMD EPYC).", "pydefect, finite-size charge corrections, 8 runs: 2 to 3 s each on 4 vCPUs (AMD EPYC), summing to 18 s.", "Its runs, timed or not, include those on the perfect crystal, and the semilocal search for the defect's structures."]}}